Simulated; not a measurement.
{"formula": "YCrRh4Ga2", "space_group": "P4/mmm", "property": "relaxed structure and formation energy", "method": {"name": "r²SCAN", "program": "dft", "known_error": "On magnetic metals in our tests, it missed measured formation enthalpies by 0.08 eV per atom and volumes by 2% on average. Its competing phases and elements may have used any of our builds. Put on one zero, their energies agreed within 0.13 meV per atom in nine of ten, but about one magnetic run in fifty ended in another state."}, "notes": ["A learned potential took the relaxation's first steps, and DFT finished it. No distortion of lower symmetry was looked for, except any that an order of spins or orbitals brings, so the crystal may be unstable against one.", "The hull is built from a list of measured and predicted phases of these elements, in the same method. Most of those were relaxed by a learned potential and then loosely by DFT, which in a few left the potential's cell as it was.", "In our tests the cohesive energies of 22 transition metals missed by 0.4 eV per atom on average, and a compound carries its elements' errors in proportion.", "A label such as Ga1 counts that element's sites, in the structure's order.", "Our list of phases has no other structure of this formula, so none was compared.", "r²SCAN puts the magnetic metals Cr, Fe and Co too low in energy beside many of their compounds, so one that has been made can seem unstable, most of all where that element is among its competing phases. In our tests, the formation energies of CoSb, Co₂P, Zr₂Co, HfCo₂, FeGe, FeSi and Cr₃Si lay about 0.1 to 0.2 eV per atom above measured ones, but those of Pt's alloys with Cr or Fe (CrPt₃, FePt, FePt₃ and Fe₃Pt) lay about as far below.", "r²SCAN can give a metal moments that are too large, or that the real one lacks, and can choose the wrong order."], "caution": "Some of these results are doubtful; see the notes after them.", "values": {"formation_energy_eV_per_atom": -0.666, "energy_above_hull_meV_per_atom": 28, "cohesive_energy_eV_per_atom": 5.05, "band_gap_eV": 0.0, "states_at_fermi_level_per_eV_per_atom": 0.28, "unenhanced_sommerfeld_coefficient_mJ_per_K2_per_mol_of_atoms": 0.66, "density_g_per_cm3": 9.56, "volume_Å3_per_atom": 15.02, "magnetic_order": "antiferromagnetic", "kind_of_order_is_decided_in_this_method": true, "net_moment_μB_per_formula_unit": 0.0, "dimensions_of_bonding": 3, "is_polar": false, "nearest_neighbours_Å": {"Cr–Rh": 2.61, "Rh–Ga": 2.61, "Y–Rh": 2.78}, "neighbours": {"Y": "8 Rh at 2.78 Å and 6 Ga (4 at 3.07 and 2 at 3.19 Å)", "Cr": "8 Rh at 2.61 Å and 6 Ga (4 at 3.07 and 2 at 3.19 Å)", "Rh": "2 Cr at 2.61 Å, 4 Ga (2 at 2.61 and 2 at 2.78 Å), 2 Y at 2.78 Å and 5 Rh (1 at 2.89 and 4 at 3.07 Å)", "Ga1": "8 Rh at 2.61 Å, 4 Cr at 3.07 Å and 2 Y at 3.19 Å", "Ga2": "8 Rh at 2.78 Å, 4 Y at 3.07 Å and 2 Cr at 3.19 Å"}, "lowest_mixture_of_other_formulas": [{"formula": "Y4Rh9Ga5", "space_group": "R-3m", "share_of_atoms": 0.5, "formation_energy_eV_per_atom": -0.886, "structure_is_by_analogy": true}, {"formula": "Rh2CrGa", "space_group": "Fm-3m", "share_of_atoms": 0.444, "formation_energy_eV_per_atom": -0.492, "structure_is_from": "the Materials Project"}, {"formula": "YRh2", "space_group": "Fd-3m", "share_of_atoms": 0.042, "formation_energy_eV_per_atom": -0.774, "structure_is_from": "the Materials Project"}, {"formula": "Cr", "share_of_atoms": 0.014}], "energy_above_that_mixture_meV_per_atom": 28}, "structure": {"cell": {"a": 4.338, "c": 6.388}, "sites": [["Y", "1a", 0, 0, 0], ["Cr", "1d", 0.5, 0.5, 0.5], ["Rh", "4i", 0, 0.5, 0.2735], ["Ga", "1b", 0, 0, 0.5], ["Ga", "1c", 0.5, 0.5, 0]], "relaxed_in": "r²SCAN", "before_relaxation": {"source": "a calculated one from the Open Quantum Materials Database", "space_group": "P4/mmm", "cell": {"a": 4.404, "c": 6.339}, "sites": [["Y", "1a", 0, 0, 0], ["Cr", "1d", 0.5, 0.5, 0.5], ["Rh", "4i", 0, 0.5, 0.2729], ["Ga", "1b", 0, 0, 0.5], ["Ga", "1c", 0.5, 0.5, 0]]}}, "notes_on_the_results": {"notes": ["The states at the Fermi level are averaged over about 0.1 eV. Its bands overlap so little that this average may be what gives it most of them, so they and the Sommerfeld coefficient are only rough.", "The formation energy is relative to hcp Y (ferromagnetic in r²SCAN, unlike the real metal; the moments lower that metal by about 40 meV per Y atom), antiferromagnetic bcc Cr, fcc Rh and α-Ga.", "It has no gap, as the valence and conduction bands overlap, by at least 0.15 eV."]}, "run_times": {"relaxation_and_ground_state": ["The learned potential PET-OMat, first guess at the structure, which DFT may not use (8 atoms): 8 s on 4 vCPUs (AMD EPYC).", "r²SCAN single point, 7 runs: from 11 s (8 atoms, 256 k-points, light settings) to 38 s (8 atoms, 720 k-points, spin-polarised) on 4 vCPUs (Intel Xeon), summing to 3.0 min.", "r²SCAN single point, 3 runs (16 atoms, spin-polarised): from 21 s (128 k-points, light settings) to 56 s (384 k-points) on 16 vCPUs (Intel Xeon), summing to 1.7 min.", "r²SCAN relaxation, 3 runs (spin-polarised): from 23 s (8 atoms, 720 k-points, 4 steps) to 51 s (16 atoms, 384 k-points, 5 steps) on 16 vCPUs (Intel Xeon), summing to 1.8 min.", "r²SCAN single point with band energies, 2 runs (16 atoms, 384 k-points, spin-polarised): 41 s (bands at 27 k-points) and 84 s (bands at 164 k-points) on 16 vCPUs (Intel Xeon).", "Together these used 1.7 vCPU-hours."]}}